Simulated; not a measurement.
{"formula": "Ce3PN5", "space_group": "I4/mcm", "property": "magnetic ground state among collinear orders", "method": {"name": "r²SCAN", "program": "dft", "known_error": "On compounds of Ce, Yb and the actinides in our tests, it told rightly whether a magnet has a net moment or is an antiferromagnet in 29 of 41, and gave moments to 30 of 43 that have no magnetic order. Its competing phases and elements may have used any of our builds. Put on one zero, their energies agreed within 0.13 meV per atom in nine of ten, but about one magnetic run in fifty ended in another state."}, "notes": ["The moments are spins alone, and a site's is that within a sphere whose radius is about 0.4 of its atom's shortest bond.", "A label such as Ce1 counts that element's sites, in the structure's order.", "r²SCAN leaves the 4f electron of trivalent Ce at the Fermi level, which can make an insulator a metal. A partly filled 4f shell has several states in r²SCAN, and a calculation can end in one that is up to 0.1 eV per atom above the lowest.", "Beside the open 4f shell of trivalent Ce, Eu or Yb, the gap in r²SCAN usually opens at the 4f levels, and was 4 to 8 times too narrow in our tests on five oxides.", "The moment on Ce is the spin alone, without the orbital moment, which opposes the spin and is usually larger."], "caution": "Some of these results are doubtful; see the notes after them.", "values": {"magnetic_order": "ferromagnetic", "kind_of_order_is_decided_in_this_method": true, "net_moment_μB_per_formula_unit": 2.0, "magnetisation_T": 0.19, "site_moments_μB": {"Ce1": 0.91, "Ce2": 0.52, "N1": -0.06}, "list_of_orders_from_another_structure_or_filling": [{"order": "parallel spins", "energy_meV_per_magnetic_atom": 0}, {"order": "spins opposed in none of the Ce2–Ce2 pairs at 3.36 Å, all at 3.46 Å, half of the Ce1–Ce2 pairs at 3.65 Å, none of the Ce2–Ce2 pairs at 4.88 Å, none at 4.90 Å and half of the Ce1–Ce2 pairs at 5.40 Å", "energy_meV_per_magnetic_atom": 3.1}, {"order": "spins opposed in none of the Ce2–Ce2 pairs at 3.36 Å, none at 3.46 Å, all of the Ce1–Ce2 pairs at 3.65 Å, none of the Ce2–Ce2 pairs at 4.88 Å, none at 4.90 Å and all of the Ce1–Ce2 pairs at 5.40 Å", "energy_meV_per_magnetic_atom": 5.9}]}, "structure": {"cell": {"a": 6.651, "c": 10.865}, "sites": [["Ce", "4a", 0, 0, 0.25], ["Ce", "8h", 0.179, 0.679, 0], ["P", "4b", 0, 0.5, 0.25], ["N", "4c", 0, 0, 0], ["N", "16l", 0.1361, 0.6361, 0.3462]], "relaxed_in": "r²SCAN", "starting_structure": "a calculated one from the Alexandria database"}, "ground_state": {"method": "r²SCAN", "program": "dft", "energy_above_hull_meV_per_atom": 0}, "notes_on_the_results": {"notes": ["By their coarse meshes of k-points, the list's energies can be several meV off.", "The runs in the list of orders had another structure, spin state or filling of the orbitals than the ground state, so their energies don't measure the coupling of its spins.", "The pairs that N bridges at over 140° are Ce–N–Ce at 4.89 to 5.43 Å (160 to 180°).", "This is the lowest state found from 29 collinear starts. The list's distances and energies, per Ce, are from rougher runs with fewer k-points, on one structure close to the final one. With the two compared states relaxed and with the full k-points, the best other state lies 2.5 meV per Ce higher. The list leaves out further states, from +27 up.", "Parallel spins gain 61 meV per Ce on leaving the crystal's symmetry, under which the electrons share a degenerate level's orbitals equally. That comes from filling some of those orbitals rather than others, together with the distortion, and mostly from the filling if the atoms hardly move.", "Spin–orbit coupling, which the search of orders leaves out, splits an f shell's levels by itself, so the real crystal may gain nothing by distorting."]}}